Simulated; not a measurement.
{"formula": "Ba2PtO4", "space_group": "I4_1/acd", "property": "refractive index and optical absorption", "method": {"name": "r²SCAN by independent particles, moved to HSE06's gap, without excitons, local fields, phonons or spin–orbit coupling", "program": "dft", "known_error": "In our tests on 54 crystals with direct gaps over 1.2 eV, it missed the refractive index measured below the gap by 3% on average, while Abbe numbers were about a quarter too high, and absorption near the edge was often only half the measured."}, "notes": ["The onsets share the error of HSE06's gap. We have no test on such crystals, and in our tests on nine compounds of Pd, Pt or Ir without moments, none an oxide, fluoride or chloride, HSE06 missed the measured gap by 0.3 eV on average, either way.", "Coordinates of k are in the reciprocal axes of the conventional cell.", "The remaining notes are on the crystal's structure and ground state.", "The ground state's two gaps alone don't show whether spin–orbit coupling has inverted the bands."], "caution": "Some of these results are doubtful; see the notes after them.", "structure": {"origin_choice": 2, "cell": {"a": 5.681, "c": 27.243}, "sites": [["Ba", "16d", 0, 0.25, 0.0509], ["Pt", "8a", 0, 0.25, 0.375], ["O", "16d", 0, 0.25, 0.2988], ["O", "16f", 0.2029, 0.4529, 0.125]], "relaxed_in": "r²SCAN", "starting_structure": "a calculated one from the Alexandria database"}, "values": {"refractive_index_at_long_wavelengths": 2.6, "electronic_permittivity": 6.77, "refractive_index_at_589_nm": 3.59, "refractive_index_at_589_nm_by_polarisation": {"across c": 4.03, "along c": 2.48}, "birefringence_at_long_wavelengths": 0.382, "birefringence_at_589_nm": 1.552, "abbe_number": null, "onset_of_direct_absorption_at_1_per_μm_eV": 2.16, "onset_above_band_gap_eV": 1.02, "onset_of_direct_absorption_at_10_per_μm_eV": 2.2, "direct_absorption_at_589_nm_per_μm": 0.58, "efficiency_of_an_ideal_solar_cell_0.5_μm_thick_by_direct_absorption_percent": 11.2}, "ground_state": {"method": "r²SCAN", "program": "dft", "energy_above_hull_meV_per_atom": 42, "magnetic_order": "none"}, "notes_on_the_results": {"notes": ["Every transition is moved up by 0.92 eV, which makes the least direct gap 1.13 eV, as in HSE06. That is also its band gap.", "The transition across r²SCAN's least direct gap, at the zone-boundary point k = (0, 0, 1), is forbidden or nearly so: its Kane energy 2|p|²/m is under 0.01 eV. The first transition at that point whose mean Kane energy is 1 eV or more lies 3.02 eV higher.", "Direct absorption that is under 1 per μm, but can still matter in a thick piece, begins at the least direct gap of 1.13 eV.", "Some polarisation reaches 1 per μm at 2.01 eV, and at 2.16 eV all of them do, a spread of 0.15 eV. By axis, it is first reached at 2.16 eV across c and 2.01 eV along c. In between, the strongest absorption falls back to 1.6 per μm, at 2.15 eV.", "Up to 8 eV, the mean ε₂, smoothed by 0.1 eV, has peaks of 9.0 at 2.3 eV, 7.5 at 2.8 eV, 4.7 at 3.6 eV and 6.3 at 6.4 eV.", "Light of 589 nm lies above the direct gap, so the index there is the real part of a complex one, which we haven't tested and which can change fast with the wavelength. The mean index doesn't rise from 656 nm to 486, where it is 3.11 and 2.78, so it has no Abbe number.", "Sunlight (AM1.5G) offers 43.2 mA/cm² above the band gap of 1.13 eV, of which a film 500 nm thick on a mirror, with no reflection at its front, absorbs 15.0. With only the radiative loss of a perfect absorber with that gap, a film's efficiency would be 11.2%. That is as uncertain as the absorption near the edge.", "The shift exceeds the gap that it corrects, so the strength of the absorption near the edge is uncertain. If p, d or f levels of Pt form a band edge, spin–orbit coupling mixes them, which can brighten a weak or forbidden transition, though not one that parity forbids, and can shrink the spread between polarisations.", "The remaining notes are on the crystal's structure and ground state.", "In r²SCAN, a gap as narrow as this crystal's is often half the real one, or less."]}, "run_times": {"this_property": ["HSE06 single point with band energies (28 atoms, 49 k-points, bands at 3 k-points): 69 s on 16 vCPUs (Intel Xeon).", "r²SCAN single point with independent-particle optics (28 atoms, 72 k-points, 275 bands, k·p interpolation between the k-points): 4.1 min on 4 vCPUs (Intel Xeon).", "r²SCAN single point with independent-particle optics (28 atoms, 72 k-points, 1 k-point for the optics, 93 empty bands): 66 s on 4 vCPUs (Intel Xeon).", "Together these used 39 vCPU-minutes."]}}